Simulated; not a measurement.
{"material": "Ni₁₃In₉ with Sb on 2 of 9 In sites", "family": "alloyed compounds of solder joints and wire bonds", "design": {"compound": "Ni13In9", "pad_additive": "none", "pad_percent": 40, "solder_additive": "Sb", "solder_percent": 20}, "formula": "Ni13In7Sb2", "started_from": "a structure of the plain compound from a list of calculated crystals, which a learned potential may have relaxed", "space_group_of_that_start": "C2/m", "method": "r²SCAN, at 0 K, with the cell and atoms relaxed and without spin–orbit coupling", "check_against_measurements": {"summary": "For plain compounds the change of volume passed its check against diffraction, where differences between two missed by 1.6 percentage points (root mean square, 106 crystals), or 2.1 for those of Fe and Co (19). So did an additive's effect on it in alloys without Fe or Co, missing by 0.8 in 10 series. The heat was compared with calorimetry on 52 crystals, and on 11 additions, whose effects it missed by 3.7 kJ for each mole of atoms, against a bar of 2.5, and the energy above rivals is unchecked.", "properties": {"change of volume": {"bar": "missed, with an error in an additive's effect of 1.01 percentage points in alloys with Fe or Co, the only ones that missed, against a bar of 1 and 1.7 for predicting no change", "least_change_taken_as_resolved": "2.2 percentage points"}, "heat of reaction": {"bar": "missed, with an error in a change of 11 kJ for each mole of atoms, against a bar of 8 and 27 for predicting no change", "least_change_taken_as_resolved": "11.1 kJ/mol of atoms"}}}, "warnings": "The compound is in the lowest of the ordered structures that were tried, which isn't always the one that is known, and it may form only when hot or under pressure. Most measured compounds of Cu, Ni, Fe and Co give out more heat than is calculated, so a positive heat needn't mean that one doesn't form. The rivals are the elements and a list of binary compounds, calculated in the same way, with no solid solutions or ternary compounds. Phonons aren't tested.", "volume_change_on_forming_from_the_solid_elements_percent": -16.99, "heat_of_formation_kJ_per_mole_of_atoms": -14.9, "energy_above_its_rivals_kJ_per_mole_of_atoms": 3.23, "rivals_lowest_mixture_by_shares_of_the_atoms": {"Ni": 0.182, "NiIn": 0.636, "NiSb": 0.182}, "largest_move_of_an_atom_on_relaxing_angstrom": 0.06, "largest_strain_of_the_cells_shape_percent": 1.0, "passes_the_test_of_stability": true, "test_of_stability": "On relaxing, no atom moves by over 0.6 Å and the cell's shape strains by at most 12%. The crystal also lies at most 5 kJ for each mole of atoms above its rivals, or, if the compound without additives already lies above its own rivals, at most 5 kJ more than that.", "volume_cubic_angstrom_per_atom": 14.482, "density_g_per_cm3": 9.435, "structure_before_relaxing": {"cell_angstrom": [[5.1993, -4.1721, 0.0], [5.1993, 4.1721, 0.0], [-5.1917, 0.0, 7.3452]], "symbols": ["In", "In", "Sb", "In", "Sb", "In", "In", "In", "In", "Ni", "Ni", "Ni", "Ni", "Ni", "Ni", "Ni", "Ni", "Ni", "Ni", "Ni", "Ni", "Ni"], "fractional_positions": [[0.82907, 0.24744, 0.8072], [0.17597, 0.17597, 0.61803], [0.28705, 0.28705, 0.33332], [0.24744, 0.82907, 0.8072], [0.71295, 0.71295, 0.66668], [0.5, 0.5, 0.0], [0.17093, 0.75256, 0.1928], [0.75256, 0.17093, 0.1928], [0.82403, 0.82403, 0.38197], [0.06191, 0.54636, 0.8436], [0.0, 0.5, 0.5], [0.54417, 0.54417, 0.32413], [0.54636, 0.06191, 0.8436], [0.45583, 0.45583, 0.67587], [0.73508, 0.26492, 0.5], [0.26065, 0.26065, 0.01965], [0.45364, 0.93809, 0.1564], [0.73935, 0.73935, 0.98035], [0.93809, 0.45364, 0.1564], [0.26492, 0.73508, 0.5], [0.0, 0.0, 0.0], [0.5, 0.0, 0.5]]}, "structure_after_relaxing": {"cell_angstrom": [[5.2493, -4.164, 0.0029], [5.2493, 4.164, 0.0029], [-5.2378, -0.0, 7.2852]], "symbols": ["In", "In", "Sb", "In", "Sb", "In", "In", "In", "In", "Ni", "Ni", "Ni", "Ni", "Ni", "Ni", "Ni", "Ni", "Ni", "Ni", "Ni", "Ni", "Ni"], "fractional_positions": [[0.83081, 0.2531, 0.81134], [0.17538, 0.17538, 0.61858], [0.29011, 0.29011, 0.33063], [0.2531, 0.83081, 0.81134], [0.70989, 0.70989, 0.66937], [0.5, 0.5, 0.0], [0.16919, 0.7469, 0.18866], [0.7469, 0.16919, 0.18866], [0.82462, 0.82462, 0.38142], [0.05643, 0.54731, 0.83631], [-0.0, 0.5, 0.5], [0.54631, 0.54631, 0.33193], [0.54731, 0.05643, 0.83631], [0.45369, 0.45369, 0.66807], [0.73434, 0.26566, 0.5], [0.26385, 0.26385, 0.02128], [0.45269, 0.94357, 0.16369], [0.73615, 0.73615, 0.97872], [0.94357, 0.45269, 0.16369], [0.26566, 0.73434, 0.5], [-0.0, 0.0, 0.0], [0.5, 0.0, 0.5]]}, "additives_sites": "One ordered arrangement, the lowest that the learned potential PET-MAD found on relaxing candidates. It also gave the starting volume.", "unused_percentage": "Where the design's additive is \"none\", nothing is added, and the percentage beside it has no effect.", "run_times": ["search of arrangements with the learned potential PET-MAD (22 atoms): 41 s on 16 vCPUs (AMD EPYC).", "r²SCAN relaxation of the cell, 2 runs (22 atoms): 486 to 772 s each on 16 vCPUs (Intel Xeon).", "r²SCAN bands in the DFT code (22 atoms): 88 s on 16 vCPUs (Intel Xeon)."]}